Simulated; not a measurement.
{"formula": "CsMn2P2", "space_group": "I4/mmm", "property": "phonon spectrum", "method": {"name": "harmonic phonons by finite displacements in r²SCAN", "program": "Our DFT code for the forces and phonopy 4.13 for the interpolation, with our own scripts for the force constants and sums", "known_error": "In our tests of r²SCAN, 11 of 136 crystals with a measured structure had an imaginary mode, and in 7 crystals whose lowest mode was at 20i to 73i cm⁻¹, VASP's lay within 9 cm⁻¹ of it."}, "notes": ["The force constants are from frozen waves at 9 distinct wavevectors, on a superlattice that is at least 11 Å across. The softest waves were calculated again with more k-points.", "The electrons are smeared by 0.15 eV, which weakens any anomaly that comes from the Fermi surface.", "The zone's boundary is listed only where a wave doubles the cell.", "The k-points can move a metal's low modes far: in our tests a denser mesh raised one by half in one metal, and made a large imaginary one real in another.", "A negative frequency is an imaginary one.", "Wavevectors q are in the reciprocal axes of the conventional cell.", "The remaining notes are on the crystal's structure and ground state.", "r²SCAN can give a metal moments that are too large, or that the real one lacks, and can choose the wrong order.", "r²SCAN's large moments on Mn made several metals' volumes over 5% too large in our tests."], "caution": "Some of these results are doubtful; see the notes after them.", "values": {"has_imaginary_modes": true, "most_imaginary_frequency_cm-1": -26, "most_imaginary_at": "q = (1/2, 0, 0)", "highest_frequency_cm-1": 329, "optical_frequencies_at_gamma_cm-1": [63, 63, 86, 153, 153, 164, 237, 263, 325, 325, 327, 327], "frequencies_at_zone_boundary_cm-1": {"q = (1/2, 0, 1/2)": [-17, 16, 45, 62, 67, 118, 119, 137, 142, 252, 253, 294, 295, 322, 323], "q = (0, 0, 1)": [44, 44, 47, 47, 65, 67, 152, 152, 163, 194, 286, 324, 324, 328, 328], "q = (1/2, 1/2, 0)": [60, 63, 63, 118, 119, 156, 157, 198, 199, 223, 226, 300, 301, 306, 309]}, "dispersion_cm-1": {"(ζ, 0, 0)": {"ζ = 0": [0, 0, 0, 63, 63, 86, 153, 153, 165, 237, 263, 325, 325, 327, 327], "ζ = 1/4*": [38, 41, 56, 76, 80, 81, 130, 139, 168, 197, 264, 308, 320, 321, 328], "ζ = 1/2": [-26, 26, 45, 62, 67, 118, 119, 135, 144, 252, 254, 294, 295, 322, 323], "ζ = 7/12*": [-44, 42, 46, 63, 69, 108, 129, 136, 146, 227, 272, 290, 303, 321, 324], "ζ = 3/4*": [40, 44, 46, 66, 75, 80, 139, 143, 161, 181, 277, 310, 320, 320, 326], "ζ = 1": [44, 44, 47, 47, 65, 67, 152, 152, 163, 194, 286, 324, 324, 328, 328]}, "(ζ, ζ, 0)": {"ζ = 0": [0, 0, 0, 63, 63, 86, 153, 153, 165, 237, 263, 325, 325, 327, 327], "ζ = 1/8*": [27, 37, 46, 71, 80, 84, 131, 154, 168, 207, 261, 313, 324, 325, 329], "ζ = 1/4*": [54, 55, 58, 83, 94, 104, 105, 157, 178, 189, 266, 287, 315, 321, 323], "ζ = 3/8*": [61, 61, 62, 104, 113, 134, 147, 159, 191, 213, 258, 284, 305, 311, 317], "ζ = 1/2": [60, 63, 63, 118, 119, 156, 157, 198, 199, 223, 226, 300, 301, 306, 309]}, "(0, 0, ζ)": {"ζ = 0": [0, 0, 0, 63, 63, 86, 153, 153, 165, 237, 263, 325, 325, 327, 327], "ζ = 1/4*": [13, 13, 19, 62, 62, 85, 152, 152, 164, 229, 269, 324, 324, 327, 327], "ζ = 1/2": [25, 25, 37, 59, 59, 81, 152, 152, 164, 214, 277, 324, 324, 328, 328], "ζ = 3/4*": [36, 36, 53, 53, 53, 75, 152, 152, 163, 200, 283, 324, 324, 328, 328], "ζ = 1": [44, 44, 47, 47, 65, 67, 152, 152, 163, 194, 286, 324, 324, 328, 328]}}, "density_of_states": {"bin_width_cm-1": 20, "percent_of_modes": [0, 3, 12, 14, 5, 5, 7, 9, 5, 3, 2, 2, 2, 5, 6, 9, 11], "percent_imaginary": 0.5}, "mean_frequency_cm-1": null, "zero_point_energy_meV_per_atom": null, "vibrational_entropy_J_per_K_mol_atoms": null, "isochoric_heat_capacity_J_per_K_mol_atoms": null}, "structure": {"cell": {"a": 4.178, "c": 13.954}, "sites": [["Cs", "2a", 0, 0, 0], ["Mn", "4d", 0, 0.5, 0.25], ["P", "4e", 0, 0, 0.3319]], "relaxed_in": "r²SCAN", "starting_structure": "a measured one from the Crystallography Open Database"}, "ground_state": {"method": "r²SCAN", "program": "our DFT code", "energy_above_hull_meV_per_atom": 0, "magnetic_order": "antiferromagnetic"}, "notes_on_the_results": {"notes": ["There are imaginary modes at 2 of the 9 wavevectors that were calculated. The lowest calculated mode is 26i cm⁻¹ at q = (1/2, 0, 0). It has 52% of its kinetic energy on Mn and 48% on P. P moves furthest. So in r²SCAN the crystal would distort at 0 K, but that functional can invent such a mode in a magnetic metal. In our test it gave a stable ferromagnet (hcp Co) a mode of about 250i cm⁻¹ in two codes, where PBEsol has a real one at 266 cm⁻¹. The interpolation between the waves goes down to 44i cm⁻¹, which may be its own error.", "The sums over the modes don't count as values, since they need every mode to be real. With every imaginary mode, which is 0.5% of all, taken as a real one of the same size, the sums over the zone give a mean frequency of 172 cm⁻¹, a zero-point energy of 32.1 meV per atom, and at 298 K an entropy of 36.1 and a heat capacity of 23.2 J/(K·mol of atoms).", "The forces are those of its calculated antiferromagnetic order at 0 K.", "The dispersion's lines are in the reciprocal axes of the conventional cell, and run from Γ up to the wave that doubles the primitive cell. A point with * is interpolated, which is least sure for the lowest branches, and can make a real mode imaginary. A mode with * that lies below the lowest calculated one may be the interpolation's own error. Here the interpolation may well make the lowest modes too soft."]}, "run_times": {"this_property": ["Our DFT code, r²SCAN single point, 45 runs (spin-polarised): from 19 s (10 atoms, 400 k-points) to 11 min (40 atoms, 100 k-points) on 16 vCPUs, summing to 3.0 h.", "phonopy, phonon spectrum and thermal properties from given force constants (5 atoms): 3 s on 4 vCPUs (AMD EPYC).", "phonopy, phonon density of states from given force constants (5 atoms): 2 s on 4 vCPUs (AMD EPYC).", "phonopy, phonon dispersion from given force constants (5 atoms): 2 s on 4 vCPUs (AMD EPYC).", "Together these used 48 vCPU-hours."]}}